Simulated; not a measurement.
{"fragment": "SiH2I2", "formula": "SiH2I2", "covered_by": "Si*, 14 in the cell, or 13.4 a nm²", "face": "δ-Ni₂Si(100)", "about": "Part of a network of reactions for the thermal atomic layer deposition of Ni2Si on itself. The slab was cut from the crystal at rev-vdW-DF2's lattice (a = 5.016, b = 3.715, c = 7.040 Å), and is 6.9 Å thick, with its lowest 44% of atoms held and Ni outermost. In rev-vdW-DF2 it had the lowest surface energy, by only 1 to 3%, of 57 endings of 9 low-index faces that aren't polar, each in its smallest cell, at chemical potentials midway between those of the film's equilibria with its two neighbouring solids. In rev-vdW-DF2's tests of this slab with Cl, CO and an adatom, a finer k-mesh than the energies' moved an energy of adsorption by up to 0.007 eV (0.5%), a wider cell (where the site was the same) by 0.009 eV (0.7%), and more held layers by 0.07 eV (5.0%), where the percentages are of those energies' mean size. The film is taken to be this form of the crystal, though it may grow in another, or be amorphous.", "method": "Plane-wave PAW DFT in our DFT code. rev-vdW-DF2 made the structures and vibrations, from starts that learned potentials proposed, and r²SCAN+rVV10, optB88-vdW and RPBE are single points on those structures. optB88-vdW is close kin to rev-vdW-DF2, so their agreement shows little. RPBE has no dispersion, so it binds large fragments too weakly, to the slab and to each other. A star marks what is adsorbed. Energies are electronic, with no zero-point energy unless they say so. PET-MAD ran with D3 dispersion. The slab is Ni48Si24, with its lowest 32 atoms held, in a cell of 1.05 nm² by 27.5 Å, with a dipole correction. Its k-mesh is 2×2 shifted for structures and 3×3 for energies, which are extrapolated from a Gaussian smearing of 0.2 eV. Each energy had a search for lower electronic states. rev-vdW-DF2's also tested for a magnet, and the other methods have spin only where it found one. In a bond or a structure the slab's atoms are marked (s) and the layer's (l), and z is from the slab's highest atom under the layer alone. Atoms count as bonded within 1.22 times the sum of their covalent radii plus 0.1 Å, and hollows of different stacking aren't told apart. Wavenumbers are with the slab held still, so by the reduced mass the stretch of a bond to one of its atoms is too low, by up to about half where that atom is much the lighter. The layer is held still too, so the stretch of a heavy atom's bond to one of its light atoms can be several times too low. The layer serves as the surface. Its atoms stay near their places in the lowest arrangement found in which all touch the slab, and none of the slab's moves by over about 1.8 Å. Each energy is taken against that layer alone. Whatever the equation names is added to the whole layer. Whether such a layer would form, or last at a process's temperature, isn't tested here.", "the_layer_alone_in_rev-vdW-DF2": {"copies_by_their_bonds": {"Si to 2 Ni": 4, "Si to 3 Ni and 2 Si": 4, "Si to 2 Ni and 1 Si": 2, "Si to 3 Ni and 1 Si": 2, "Si to 1 Ni": 2}, "contacts_of_bonding_length_between_copies": {"Si–Si": 18}}, "known_errors": ["Against 9 binding energies of H, O and small molecules on Ru, Rh and Ir, derived from measurements, the mean absolute error was 0.33 eV (29% of the mean size) in rev-vdW-DF2, 0.49 (43%) in r²SCAN+rVV10, 0.33 (29%) in optB88-vdW and 0.29 (25%) in RPBE. In rev-vdW-DF2, all of them were too strong. RPBE's error is mostly that of NH₃ and two alkanes, which it binds too weakly or not at all. In rev-vdW-DF2, 7 differences between them of over 0.2 eV (0.61 on average) were 25% off, and 100% had the right sign. So rev-vdW-DF2 missed our pass mark (0.2 eV and 25%, with differences under 50% off and 85% right in sign). Trends between faces are barely tested. No measured case had a halogen, a precursor or a large ligand, or was on Mo or a compound.", "That check is of clean faces. Among spectators only two values were checked, water's binding among O on Ru and CO's barrier to burning among O on Rh (with 0.44 of a layer, against the measured 0.5), and the mean absolute error was 0.18 eV (20% of the mean size) in rev-vdW-DF2, 0.33 (37%) in r²SCAN+rVV10, 0.18 (21%) in optB88-vdW and 0.27 (30%) in RPBE. These are too few for a pass.", "A lower arrangement may exist. A fragment that is no step's reactant has seldom had such a start.", "Of 161 random states and tops on covered faces, a search twice as long from another seed found one lower by over 0.1 eV for 29 (18%), by 1.12 eV at most, and only a higher one for 25. It found one for 1 of the 2 that had none.", "In 14 random cases with no spin in the narrower cells, VASP's r²SCAN+rVV10 gave the saddles' heights over their two ends within 0.008 eV of this program's on average (1.0% of their mean size), and 0.04 eV at worst."], "search": "The learned potential PET-MAD relaxed 112 starts, and then 64 changes to the lowest. The starts brought the free molecule down onto the layer, so a lower form may lie behind a barrier. Another learned potential relaxed the lowest again, with more starts. DFT relaxed 5 of the proposed structures.", "reaction": "SiH2I2(g) → SiH2I2*", "its_energy_eV": {"covered": {"rev-vdW-DF2": -0.63, "r²SCAN+rVV10": -0.64, "optB88-vdW": -0.73, "RPBE": 0.29, "range": "1.02 eV, 178% of their mean size (0.10 eV without RPBE)", "signs": "differ, but only by RPBE's"}, "clean": {"rev-vdW-DF2": -2.64, "r²SCAN+rVV10": -2.85, "optB88-vdW": -2.52, "RPBE": -1.35}}, "rise_from_the_clean_face_eV": {"rev-vdW-DF2": 2.0, "r²SCAN+rVV10": 2.22, "optB88-vdW": 1.79, "RPBE": 1.64, "range": "0.58 eV, 30% of their mean size (0.43 eV without RPBE)", "signs": "agree"}, "in_rev-vdW-DF2": {"bonded": "no bond to the slab", "bonded_on_the_clean_face": "I to 1 Ni; Si to 2 Ni; H to 1 Ni; I to 2 Ni", "bonds_to_the_slab_Å": "none, and the nearest contact is 3.12 Å", "own_bonds_Å": {"I1–Si2": 2.46, "Si2–H3": 1.49, "Si2–H4": 1.49, "Si2–I5": 2.47}, "bader_charge_e": 0.02, "bader_charges_e": {"I1": -0.5, "Si2": 2.25, "H3": -0.62, "H4": -0.62, "I5": -0.49}, "work_function_eV": {"the_layer_alone": 4.92, "with_it": 4.55}, "wavenumbers_cm-1": "16 22 24 25 31 71 80 304 365 468 630 739 876 2159 2193", "structure_Å": "I1 0.00 0.00 4.81; Si2 1.33 -2.05 5.08; H3 1.55 -2.26 6.53; H4 0.60 -3.16 4.43; I5 3.55 -1.87 4.01"}, "notes": ["SiH2I2* is bound differently on the clean face (I to 1 Ni; Si to 2 Ni; H to 1 Ni; I to 2 Ni), so the two faces' values are of unlike states."], "doubts": ["Some of these results are doubtful; see the notes after them."], "notes_on_the_results": {"doubts": ["In rev-vdW-DF2 2 of 5 starts of SiH2I2* on the clean face didn't stay as they were. The lowest of those became SiHI2* + H*, 0.02 eV below the given state, which may be short-lived.", "On PET-MAD 56 of 112 starts of SiH2I2* on the clean face broke up, so it may split as it lands. Its state is only the lowest that stayed whole."]}, "run_times": ["a search for a fragment's layers with the learned potential PET-MAD (97 atoms): 3,870 s on 16 vCPUs (AMD EPYC).", "anneals by molecular dynamics, and relaxations with a learned potential, and not DFT (86 atoms): 100 s on one shared H100.", "relaxations with a learned potential, and not DFT, 2 runs (86 to 91 atoms): 1 to 15 s each on one shared H100.", "rev-vdW-DF2 relaxation of a slab in our DFT code, 9 runs (86 to 91 atoms): 56 to 401 s each on 16 vCPUs (AMD EPYC, Intel Xeon).", "rev-vdW-DF2 single point on a slab in our DFT code, with a search for lower electronic states, 4 runs (86 to 91 atoms): 29 to 348 s each on 16 vCPUs (AMD EPYC).", "a search for a fragment's poses with the learned potential PET-MAD (91 atoms): 871 s on 16 vCPUs (Intel Xeon).", "r²SCAN+rVV10 single point on a slab in our DFT code, with a search for lower electronic states, 2 runs (86 to 91 atoms): 289 to 292 s each on 16 vCPUs (AMD EPYC, Intel Xeon).", "optB88-vdW single point on a slab in our DFT code, with a search for lower electronic states, 2 runs (86 to 91 atoms): 44 to 109 s each on 16 vCPUs (AMD EPYC, Intel Xeon).", "RPBE single point on a slab in our DFT code, with a search for lower electronic states, 2 runs (86 to 91 atoms): 68 to 105 s each on 16 vCPUs (Intel Xeon).", "rev-vdW-DF2 force constants of an adsorbate by finite differences in our DFT code (91 atoms): 505 s on 16 vCPUs (AMD EPYC)."]}